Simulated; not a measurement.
{"formula": "MgHfP2", "space_group": "R-3m", "property": "orbital make-up of the electronic states", "method": {"name": "r²SCAN, with Löwdin's projections of the states", "program": "our DFT code", "known_error": "In our tests on 61 crystals, our DFT code and VASP agreed within 0.05 eV on a centre and 1 point on a share nine times in ten, but another choice of orbitals often changes a share by 10 to 60% of itself, and typically moves a centre by 0.1 eV, or by 0.3 for an early metal's d and 0.7 for a metal's p."}, "notes": ["Our DFT code projects the states on free atoms' orbitals, made orthogonal by Löwdin's method, and our own script averages over energy, so counts and shares are approximate.", "A shell's centre is the mean energy of the middle 80% of its filled states, over all its element's atoms, and its marks are the means around their 10% and 90% points. Its count includes its share of the bonds, so a formally empty shell has one too.", "Energies are from the Fermi level, and states are counted down to −17 eV. A shell may have gaps between its marks, so its centre is a mean and needn't be a level. Weight in a distant band can pull a mark far out, and the centre too.", "Densities of states are of both spins, and are converged to about 5%, except beside narrow peaks and in dips. Those at the Fermi level are averaged over about 0.1 eV, so beside a steep edge they take in its tail.", "The rest of the states lies in shells that aren't named, such as most elements' outer s, or in no orbital, as between the atoms. Most metals' empty p shells aren't projected on, so their neighbours' counts and shares take in part of that weight.", "These states are calculated without spin–orbit coupling, which would split Hf 5d."], "structure": {"cell": {"a": 3.737, "c": 18.595}, "sites": [["Mg", "3a", 0, 0, 0], ["Hf", "3b", 0, 0, 0.5], ["P", "6c", 0, 0, 0.2476]], "relaxed_in": "r²SCAN", "starting_structure": "a calculated one from the Alexandria database"}, "values": {"filled_shells": {"Hf 5d": {"electrons_per_atom": 2.8, "centre_eV": null, "lower_mark_eV": null, "upper_mark_eV": -1.6}, "P 3p": {"electrons_per_atom": 4.3, "centre_eV": -2.95, "lower_mark_eV": -5.0, "upper_mark_eV": -1.2}}, "states_at_the_fermi_level_per_eV_per_atom": 0.13, "mean_states_per_eV_per_atom_in_ranges_from_the_fermi_level": {"−1.5 to 0 eV": 0.3, "−0.3 to 0 eV": 0.12, "0 to 0.3 eV": 0.12, "0 to 1.5 eV": 0.29}, "shares_at_the_fermi_level_percent": {"P 3p": 54, "Hf 5d": 37, "the rest": 9}, "states_at_the_fermi_level_per_eV_per_atom_of_its_element": {"Hf 5d": 0.2, "P 3p": 0.15}}, "ground_state": {"method": "r²SCAN", "program": "our DFT code", "energy_above_hull_meV_per_atom": 18, "magnetic_order": "none"}, "notes_on_the_results": {"notes": ["Part of Hf 5d lies far down, among the s bands, which pull its lower mark down to −9.8 eV, and can pull its centre too, which comes out at −3.83 eV, so neither is given as a value.", "Within 1.5 eV of the Fermi level the density of states, per eV and atom and averaged over about 0.1 eV, is highest (0.63) at the lower end of that range. Within 1.5 eV of the Fermi level it is lowest (0.12) at −0.25 eV."]}, "run_times": {"this_property": ["Our DFT code, r²SCAN single point with density of states (4 atoms, 11×11×11 k-mesh, 21×21×21 k-mesh for the density of states): 12 s on 16 vCPUs (AMD EPYC)."]}}